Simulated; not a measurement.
{"formula": "Na2MnGeBr6", "space_group": "R3", "property": "orbital make-up of the electronic states", "method": {"name": "r²SCAN+U+rVV10 (U = 1.7 eV on Mn), with Löwdin's projections of the states", "program": "our DFT code", "known_error": "In our tests on eleven compounds of Cr to Ni, VASP's U, which acts on other orbitals than our DFT code's, gave the d states 1 to 9 points more of the valence edge, in one made the lowest empty state another band's, and moved the d states' centre up by up to 0.4 eV and the anion's p down by up to 0.6 in the five where those were compared, while another choice of orbitals often changes a share by 10 to 60% of itself."}, "notes": ["Our DFT code projects the states on free atoms' orbitals, made orthogonal by Löwdin's method, and our own script averages over energy, so counts and shares are approximate.", "A shell's centre is the mean energy of the middle 80% of its filled states, over all its element's atoms, and its marks are the means around their 10% and 90% points. Its count includes its share of the bonds, so a formally empty shell has one too.", "Energies are from the valence-band top, and states are counted down to −12 eV, or −17 for Ge 4s, Ge 4p and Br 4p. A shell may have gaps between its marks, so its centre is a mean and needn't be a level. Weight in a distant band can pull a mark far out, and the centre too.", "The U lowers the filled states of the shell that it acts on and raises the empty ones, so these figures depend on its size.", "The shares of the highest filled and the lowest empty state are means over any states that are degenerate with them. Those within 0.3 eV can differ, since a flatter band nearby can outweigh that state.", "The rest of the states lies in shells that aren't named, such as most elements' outer s, or in no orbital, as between the atoms. Most metals' empty p shells aren't projected on, so their neighbours' counts and shares take in part of that weight.", "These states are calculated without spin–orbit coupling, which would split Br 4p.", "The remaining notes are on the crystal's structure and ground state.", "In our tests on five chlorides and bromides, the gap in r²SCAN with a U was up to 1.5 eV too narrow.", "r²SCAN+U+rVV10 can choose the wrong magnetic order, or give one to a crystal that really has none."], "structure": {"cell": {"a": 7.108, "c": 19.017}, "sites": [["Na", "3a", 0, 0, 0], ["Na", "3a", 0, 0, 0.4957], ["Mn", "3a", 0, 0, 0.6951], ["Ge", "3a", 0, 0, 0.1967], ["Br", "9b", 0.0008, 0.3679, 0.434], ["Br", "9b", 0.0439, 0.6957, 0.2708]], "relaxed_in": "r²SCAN+U+rVV10 (U = 1.7 eV on Mn)", "starting_structure": "a calculated one from the Alexandria database"}, "values": {"filled_shells": {"Mn 3d": {"electrons_per_atom": 5.2, "centre_eV": -3.57, "lower_mark_eV": -4.3, "upper_mark_eV": -1.5}, "Ge 4s": {"electrons_per_atom": 2.0, "centre_eV": -6.16, "lower_mark_eV": -8.7, "upper_mark_eV": -0.3}, "Ge 4p": {"electrons_per_atom": 1.6, "centre_eV": null, "lower_mark_eV": null, "upper_mark_eV": -1.9}, "Br 4p": {"electrons_per_atom": 5.5, "centre_eV": -2.09, "lower_mark_eV": -3.8, "upper_mark_eV": -1.0}}, "shares_within_0.3_eV_of_the_valence_band_top_percent": {"Br 4p": 71, "Ge 4s": 18, "Mn 3d": 8, "Ge 4p": 1, "the rest": 2}, "shares_within_0.3_eV_of_the_conduction_band_bottom_percent": {"Ge 4p": 48, "Mn 3d": 14, "Br 4p": 12, "the rest": 25}, "shares_of_the_highest_filled_state_percent": {"Br 4p": 71, "Ge 4s": 19, "Mn 3d": 8, "Ge 4p": 1, "the rest": 2}, "shares_of_the_lowest_empty_state_percent": {"Ge 4p": 51, "Br 4p": 12, "Mn 3d": 7, "the rest": 30}}, "ground_state": {"method": "r²SCAN+U+rVV10", "program": "our DFT code", "energy_above_hull_meV_per_atom": 39, "magnetic_order": "antiferromagnetic"}, "notes_on_the_results": {"notes": ["Part of Ge 4p lies far down, among the s bands, which pull its lower mark down to −13.8 eV, and can pull its centre too, which comes out at −4.33 eV, so neither is given as a value."]}, "run_times": {"this_property": ["Our DFT code, r²SCAN+U+rVV10 single point with density of states (20 atoms, 48 k-points, 405-point k-mesh for the density of states, spin-polarised): 2.6 min on 16 vCPUs (AMD EPYC)."]}}